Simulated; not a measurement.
{"formula": "YMnCoP2", "space_group": "I-4m2", "property": "relaxed structure and formation energy", "method": {"name": "r²SCAN", "program": "dft", "known_error": "On compounds other than oxides and halides in our tests, it missed measured formation enthalpies by 0.06 eV per atom and volumes by 1.6% on average. Its competing phases and elements may have used any of our builds. Put on one zero, their energies agreed within 0.13 meV per atom in nine of ten, but about one magnetic run in fifty ended in another state."}, "notes": ["A learned potential took the relaxation's first steps, and DFT finished it. No distortion of lower symmetry was looked for, except any that an order of spins or orbitals brings, so the crystal may be unstable against one.", "The hull is built from a list of measured and predicted phases of these elements, in the same method. Most of those were relaxed by a learned potential and then loosely by DFT, which in a few left the potential's cell as it was.", "In our tests the cohesive energies of 22 transition metals missed by 0.4 eV per atom on average, and a compound carries its elements' errors in proportion.", "The states at the Fermi level are averaged over about 0.1 eV.", "Our list of phases has no other structure of this formula, so none was compared.", "r²SCAN puts the magnetic metals Cr, Fe and Co too low in energy beside many of their compounds, so one that has been made can seem unstable, most of all where that element is among its competing phases. In our tests, the formation energies of CoSb, Co₂P, Zr₂Co, HfCo₂, FeGe, FeSi and Cr₃Si lay about 0.1 to 0.2 eV per atom above measured ones, but those of Pt's alloys with Cr or Fe (CrPt₃, FePt, FePt₃ and Fe₃Pt) lay about as far below."], "values": {"formation_energy_eV_per_atom": -0.953, "energy_above_hull_meV_per_atom": 181, "cohesive_energy_eV_per_atom": 4.72, "band_gap_eV": 0.0, "states_at_fermi_level_per_eV_per_atom": 0.36, "unenhanced_sommerfeld_coefficient_mJ_per_K2_per_mol_of_atoms": 0.84, "density_g_per_cm3": 6.32, "volume_Å3_per_atom": 13.91, "magnetic_order": "none", "dimensions_of_bonding": 3, "is_polar": false, "nearest_neighbours_Å": {"Co–P": 2.2, "Mn–P": 2.2, "Y–P": 2.98}, "neighbours": {"Y": "8 P at 2.98 Å, 4 Mn at 3.06 Å and 4 Co at 3.06 Å [distorted YP₈ cube; 2 more P at 3.51 Å]", "Mn": "4 P at 2.20 Å, 4 Co at 2.69 Å and 4 Y at 3.06 Å [MnP₄ tetrahedron, angles 105 to 120°]", "Co": "4 P at 2.20 Å, 4 Mn at 2.69 Å and 4 Y at 3.06 Å [CoP₄ tetrahedron, angles 105 to 120°]", "P": "2 Mn at 2.20 Å, 2 Co at 2.20 Å, 1 P at 2.58 Å and 4 Y at 2.98 Å"}, "shortest_distances_of_other_pairs_Å": {"Y–Y": 3.81, "Mn–Mn": 3.81, "Co–Co": 3.81}, "lowest_mixture_of_other_formulas": [{"formula": "MnCoP", "space_group": "Pnma", "share_of_atoms": 0.6, "formation_energy_eV_per_atom": -0.642, "structure_is_from": "the Materials Project"}, {"formula": "YP", "space_group": "Fm-3m", "share_of_atoms": 0.4, "formation_energy_eV_per_atom": -1.872, "structure_is_from": "the Materials Project"}], "energy_above_that_mixture_meV_per_atom": 181}, "structure": {"cell": {"a": 3.807, "c": 9.597}, "sites": [["Y", "2a", 0, 0, 0], ["Mn", "2c", 0, 0.5, 0.25], ["Co", "2d", 0, 0.5, 0.75], ["P", "4e", 0, 0, 0.3657]], "relaxed_in": "r²SCAN", "before_relaxation": {"source": "a calculated one from the Alexandria database", "space_group": "I-4m2", "cell": {"a": 3.834, "c": 9.618}, "sites": [["Y", "2a", 0, 0, 0], ["Mn", "2c", 0, 0.5, 0.25], ["Co", "2d", 0, 0.5, 0.75], ["P", "4e", 0, 0, 0.3673]]}}, "notes_on_the_results": {"notes": ["Through its 8 P, Y shares faces with 4 Y, edges with 4 Y, 4 Mn and 4 Co, and corners with 8 Mn and 8 Co. Through its 4 P, Mn shares edges with 4 Y and 4 Co, and corners with 8 Y and 4 Mn (Mn–P–Mn 120°). Through its 4 P, Co shares edges with 4 Y and 4 Mn, and corners with 8 Y and 4 Co (Co–P–Co 120°).", "The formation energy is relative to hcp Y (ferromagnetic in r²SCAN, unlike the real metal; the moments lower that metal by about 40 meV per Y atom), antiferromagnetic δ-Mn (lower in r²SCAN than its usual form), ferromagnetic fcc Co (lower in r²SCAN than its usual form) and black P (measured enthalpies usually start from red P or else from white P, which lies higher).", "No lower state came from starting with parallel or opposed spins. The first, coarse run had moments, which died in the relaxation."]}, "run_times": {"relaxation_and_ground_state": ["The learned potential PET-OMat, first guess at the structure, which DFT may not use (5 atoms): 8 s on 4 vCPUs (AMD EPYC).", "r²SCAN single point, 11 runs: from 7 s (5 atoms, 600 k-points, light settings) to 62 s (10 atoms, 288 k-points, spin-polarised, light settings) on 4 vCPUs (AMD EPYC), summing to 3.9 min.", "r²SCAN single point, 2 runs (10 atoms, spin-polarised, light settings): 15 s (300 k-points) and 22 s (288 k-points) on 16 vCPUs (AMD EPYC).", "r²SCAN relaxation, 2 runs (5 atoms, 576 k-points, spin-polarised): 32 s (6 steps) and 34 s (8 steps) on 4 vCPUs (AMD EPYC).", "r²SCAN relaxation, 2 runs (10 atoms, 240 k-points, spin-polarised, 9 steps): 39 s each on 16 vCPUs (AMD EPYC).", "r²SCAN single point with band energies (5 atoms, 600 k-points, bands at 284 k-points): 13 s on 4 vCPUs (AMD EPYC).", "Together these used 52 vCPU-minutes."]}}